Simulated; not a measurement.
{"series": "Ti(C2H5)(CH3)Cl2* + H* → Ti(CH3)Cl2* + C2H6*, on the clean faces of conductors", "what_changes": "the face", "about": "These values are gathered from the members' own records, and the series may have further members that aren't given here. A pair of members is compared in the methods that have both. The methods disagree on it if two put it in opposite orders, each by more than any stated margin, and it's otherwise too close to tell if one is within that margin. Signs are counted likewise. A percentage is null where the mean size is within the margin. Agreement between methods doesn't show that they're right.", "quantities": [{"quantity": "the reaction's energy, in eV", "methods_and_checks": ["Plane-wave PAW DFT. rev-vdW-DF2 made the structures and vibrations, from starts that learned potentials proposed, and r²SCAN+rVV10, optB88-vdW and RPBE are single points on those structures. optB88-vdW is close kin to rev-vdW-DF2, so their agreement shows little, and RPBE has no dispersion, so it binds large fragments too weakly. A star marks what is adsorbed. Each fragment is alone in its cell on a clean face, where a film that grows is crowded and rough. Energies are electronic, with no zero-point energy unless they say so. Against 9 binding energies of H, O and small molecules on Ru, Rh and Ir, derived from measurements, the mean absolute error was 0.33 eV (29% of the mean size) in rev-vdW-DF2, 0.49 (43%) in r²SCAN+rVV10, 0.33 (29%) in optB88-vdW and 0.29 (25%) in RPBE. In rev-vdW-DF2, all of them were too strong. RPBE's error is mostly that of NH₃ and two alkanes, which it binds too weakly or not at all. In rev-vdW-DF2, 7 differences between them of over 0.2 eV (0.61 on average) were 25% off, and 100% had the right sign. So rev-vdW-DF2 missed our pass mark (0.2 eV and 25%, with differences under 50% off and 85% right in sign). Trends between faces are barely tested. No measured case had a halogen, a precursor or a large ligand, or was on Mo or a compound. In all 26 whole reactions that were checked against tabulated enthalpies (of metal halides, carbonyls and RuO₄), all four methods put the way from the gaseous precursor to the film too far uphill, by a mean 1.6 to 1.9 eV a molecule (47% to 57% of the mean size). Their spread doesn't show this error, and how it's shared among the steps is unknown."], "members": [{"member": "Al₃Ti(110)", "note": "Ti(CH3)Cl2* has a moment in r²SCAN+rVV10 that differs from rev-vdW-DF2's by over 2 μB, so that energy may include the slab's own magnetism.", "rev-vdW-DF2": -0.24, "r²SCAN+rVV10": -0.34, "optB88-vdW": -0.27, "RPBE": -0.82}, {"member": "γ-TiAl(110)", "note": "Ti(CH3)Cl2* has a moment, but r²SCAN+rVV10 would make the whole slab a magnet. So that method ran without spin, and its energy includes rev-vdW-DF2's change with spin, of -0.01 eV. Ti(CH3)Cl2* has a moment in RPBE that differs from rev-vdW-DF2's by over 2 μB, so that energy may include the slab's own magnetism.", "rev-vdW-DF2": 0.17, "r²SCAN+rVV10": 0.28, "optB88-vdW": 0.16, "RPBE": -0.41}], "agreement": {"margin": 0.05, "all methods but RPBE": {"on_each_member's_sign": {"agree": 2, "disagree": 0}, "on_each_pair's_order": {"agree": 1, "disagree": 0}}, "all methods": {"on_each_member's_sign": {"agree": 1, "disagree": 1}, "on_each_pair's_order": {"agree": 1, "disagree": 0}}, "r²SCAN+rVV10 against rev-vdW-DF2": {"on_each_member's_sign": {"agree": 2, "disagree": 0}, "on_each_pair's_order": {"agree": 1, "disagree": 0}, "mean_difference": 0.005, "mean_absolute_difference_as_percent_of_the_mean_size": 51.2, "mean_absolute_difference_in_changes_between_members_as_percent_of_their_mean_size": 51.2}, "optB88-vdW against rev-vdW-DF2": {"on_each_member's_sign": {"agree": 2, "disagree": 0}, "on_each_pair's_order": {"agree": 1, "disagree": 0}, "mean_difference": -0.02, "mean_absolute_difference_as_percent_of_the_mean_size": 9.8, "mean_absolute_difference_in_changes_between_members_as_percent_of_their_mean_size": 4.9}, "RPBE against rev-vdW-DF2": {"on_each_member's_sign": {"agree": 1, "disagree": 1}, "on_each_pair's_order": {"agree": 1, "disagree": 0}, "mean_difference": -0.58, "mean_absolute_difference_as_percent_of_the_mean_size": 282.9, "mean_absolute_difference_in_changes_between_members_as_percent_of_their_mean_size": 0.0}}}, {"quantity": "the barrier, as the rise from the reactants to the highest of them, the top and the products, in eV", "methods_and_checks": ["Plane-wave PAW DFT. rev-vdW-DF2 made the structures and vibrations, from starts that learned potentials proposed, and r²SCAN+rVV10, optB88-vdW and RPBE are single points on those structures. optB88-vdW is close kin to rev-vdW-DF2, so their agreement shows little, and RPBE has no dispersion, so it binds large fragments too weakly. A star marks what is adsorbed. Each fragment is alone in its cell on a clean face, where a film that grows is crowded and rough. Energies are electronic, with no zero-point energy unless they say so. Against 15 barriers of small molecules on Ru, Rh, Ir and NiAl, derived from measurements (three are those of functionals that match molecular beams, one of them RPBE), the mean absolute error was 0.41 eV (46% of the mean size) in rev-vdW-DF2, 0.50 (55%) in r²SCAN+rVV10, 0.35 (39%) in optB88-vdW and 0.16 (18%) in RPBE. On average rev-vdW-DF2 put the 7 from the gas 0.56 eV (77%) too low, the 5 splittings on the surface 0.29 eV (31%) too low and the 3 recombinations 0.28 eV (22%) too high. In rev-vdW-DF2, 29 differences between them of over 0.2 eV (0.87 on average) were 58% off, and 86% had the right sign. So rev-vdW-DF2 missed our pass mark (0.2 eV and 25%, with differences under 50% off and 85% right in sign). RPBE met it. Trends between faces are barely tested. No measured case had a halogen, a precursor or a large ligand, or was on Mo or a silicide. In all 26 whole reactions that were checked against tabulated enthalpies (of metal halides, carbonyls and RuO₄), all four methods put the way from the gaseous precursor to the film too far uphill, by a mean 1.6 to 1.9 eV a molecule (47% to 57% of the mean size). Their spread doesn't show this error, and how it's shared among the steps is unknown."], "members": [{"member": "Al₃Ti(110)", "note": "Ti(CH3)Cl2* has a moment in r²SCAN+rVV10 that differs from rev-vdW-DF2's by over 2 μB, so that energy may include the slab's own magnetism.", "rev-vdW-DF2": 0.84, "r²SCAN+rVV10": 0.87, "optB88-vdW": 0.83, "RPBE": 0.59}, {"member": "γ-TiAl(110)", "note": "Ti(CH3)Cl2* has a moment, but r²SCAN+rVV10 would make the whole slab a magnet. So that method ran without spin, and its energy includes rev-vdW-DF2's change with spin, of -0.01 eV. Ti(CH3)Cl2* has a moment in RPBE that differs from rev-vdW-DF2's by over 2 μB, so that energy may include the slab's own magnetism. ", "rev-vdW-DF2": 1.39, "r²SCAN+rVV10": 1.47, "optB88-vdW": 1.37, "RPBE": 1.17}], "agreement": {"margin": 0.05, "all methods but RPBE": {"on_each_member's_sign": {"agree": 2, "disagree": 0}, "on_each_pair's_order": {"agree": 1, "disagree": 0}}, "all methods": {"on_each_member's_sign": {"agree": 2, "disagree": 0}, "on_each_pair's_order": {"agree": 1, "disagree": 0}}, "r²SCAN+rVV10 against rev-vdW-DF2": {"on_each_member's_sign": {"agree": 2, "disagree": 0}, "on_each_pair's_order": {"agree": 1, "disagree": 0}, "mean_difference": 0.055, "mean_absolute_difference_as_percent_of_the_mean_size": 4.9, "mean_absolute_difference_in_changes_between_members_as_percent_of_their_mean_size": 9.1}, "optB88-vdW against rev-vdW-DF2": {"on_each_member's_sign": {"agree": 2, "disagree": 0}, "on_each_pair's_order": {"agree": 1, "disagree": 0}, "mean_difference": -0.015, "mean_absolute_difference_as_percent_of_the_mean_size": 1.3, "mean_absolute_difference_in_changes_between_members_as_percent_of_their_mean_size": 1.8}, "RPBE against rev-vdW-DF2": {"on_each_member's_sign": {"agree": 2, "disagree": 0}, "on_each_pair's_order": {"agree": 1, "disagree": 0}, "mean_difference": -0.235, "mean_absolute_difference_as_percent_of_the_mean_size": 21.1, "mean_absolute_difference_in_changes_between_members_as_percent_of_their_mean_size": 5.5}}}]}